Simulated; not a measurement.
{"property": "core-level binding energies and their shifts (XPS)", "surface": "hydroxylated monoclinic ZrO₂(-111), with 4.5 bridging OH per nm²", "species": "SiH2Cl2 (dichlorosilane), after a reaction on the surface. It is split into SiH2 (bonded to the surface's O) and 2 × Cl (bonded to the surface's Zr). Within the adsorbate 2 Si–Cl bonds opened. Within the slab 1 Zr–O bond opened and 1 Zr–O bond formed.", "structure_from": "r²SCAN+rVV10 in our DFT code relaxed it, after a search with a learned potential. That search was for the whole adsorbate and met this product on the way, so other products may lie lower, and the barrier to it wasn't calculated. In that functional it lies at -1.94 eV from the clean slab and the free adsorbate.", "series": ["Core levels of the products of the adsorption of the chlorosilanes on hydroxylated monoclinic ZrO₂(-111), with 4.5 bridging OH per nm², changing the number of Cl", "Core levels of the products of the adsorption of the disubstituted silanes, SiH2X2, on hydroxylated monoclinic ZrO₂(-111), with 4.5 bridging OH per nm², changing the group X", "Core levels of the products of the adsorption of SiH2Cl2 on hydroxylated crystalline oxides, changing the oxide", "Core levels of the products of the adsorption of SiH2Cl2 on monoclinic ZrO₂(-111), changing how the surface is ended"], "slab": "The slab was cut from the bulk crystal, with 3 trilayers, of which the lowest is held. Water was split on it, at places that were sought with the learned potential PET-MAD and ranked in r²SCAN+rVV10. Its back has the same ending, which is held too. Here its cell has 14 H, 78 O, 36 Zr, Si and 2 Cl in all, on 1.33 nm², which makes 0.75 of the added species per nm². Every OH bridges two Zr, whereas half of those on the like face of HfO₂ are terminal, so the two differ in their sites as well as their cation.", "definition": "A binding energy is the energy that takes one electron out of that atom's core shell, with the other electrons relaxed and the nuclei held, as in the main line of an X-ray photoelectron spectrum (XPS). It counts from the clean face's vacuum level, with the substrate's own lines held where they are on the clean face, as spectra are aligned in practice. A measured spectrum counts from the sample's Fermi level, and so lies several eV lower, so it's the distances between the lines here, the substrate's included, that compare with one. A shift is this line less the other, so that a positive one is a higher binding energy. Its initial-state part is the change in the depth of the shell's Kohn–Sham level without a hole, and its final-state part is the rest, which is negative where the hole is better screened. Satellites, multiplets and vibrations are left out.", "method": "Plane-wave PAW DFT in VASP 6.6.1, in r²SCAN, HSE06 and PBEsol, all on that one structure, with a cutoff of 450 eV, real-space projectors, Gaussian smearing of 0.05 eV, the Γ point, and the Coulomb kernel cut off across the vacuum. The PAW files are H, O, Zr_sv, Si_GW and Cl_GW. Each energy is the difference of two self-consistent total energies, with and without the hole (ΔSCF). The hole is spherical and has no spin, and the rest of the core is frozen. The runs have no spin. The electron leaves the slab. Our own classical correction turns the thin slab, with a hole in every cell, into a thick solid with one hole. It treats the hole as a charge in a layered dielectric (after Komsa and Pasquarello, Phys. Rev. Lett. 110, 095505, 2013), whose permittivity is the slab's own answer to a field in r²SCAN. With a hole the bands' fillings are held, with few or no empty bands, so VASP's warnings of too few bands and of their order are expected. The energy is minimised until a step gains under 3 meV, or for at most 16 steps (twice, if those still gain over 30), in PBEsol from the ground state's orbitals, and then in each other functional from the last one's. That aims at the state which grows out of the ground state, though where the hole pulls an empty level down, electrons can drift into it. Charges are Bader's, from critic2, and count the hole's own. They're only a rough guide to a shift, since a hole makes its atom's basin swell, and the border between two atoms of one element moves easily. So a species' gain of Bader electrons overstates what the hole draws from the slab, most of all where its atom is bonded to the surface. A bond here is a distance within about 0.4 Å of the sum of two covalent radii. For H that is 0.3 Å, so a line's fragment may be named without an H that bridges to the surface.", "scale": "The calculation gives only differences, so each functional is made to match one measured line of each element, which no shift depends on: Si 2p3/2 at 107.1 eV in SiH4 gas (our estimate from the 107.3 eV that Ozaki et al., 2016 give for Si 2p, which we take for the doublet's centre); Cl 2p3/2 at 207.39 eV in HCl gas (as given by Beach, 1985); Zr 3d5/2 at 178.8 eV from the Fermi level in zirconium (as given by the X-Ray Data Booklet), with HSE06 made to match r²SCAN on ZrCl4 gas instead; O 1s at 539.9 eV in H2O gas (as given by Ozaki et al., 2016). ", "known_errors": "Our lab check was on OH, water and small molecules on oxides, half of them on TiO₂. r²SCAN missed 14 measured shifts between two lines of one element in one sample by 0.30 eV on average, or 11% of their mean size (HSE06 by 0.31 eV and PBEsol by 0.29 eV), and by 1.1 at most, and had the right sign in 14 of the 14 of 0.2 eV or more. It missed 4 distances between lines of unlike elements by 0.34 eV on average, or 0.16% (HSE06 by 0.26 eV and PBEsol by 0.53 eV), and by 0.5 at most. That met our own marks. It had no case like this one, with such a species on this sort of substrate, so these values' errors may be larger. A transition metal's own line in a compound is less sure: r²SCAN missed 6 measured shifts of Ti, Cr, Fe and Co between gases by 0.45 eV on average, or 18% (HSE06 by 0.30 eV). The scale of Zr is set in a metallic crystal, and carries over to other materials less well. On such scales r²SCAN's binding energies of gases were off from measurements by -0.1 to +0.1 eV for Sn, -1.2 to -0.3 eV for Ti, -1.1 to -0.3 eV for Cr, +0.3 to +0.4 eV for Fe and +0.2 to +0.9 eV for Co (at most 0.3%), and no other element was tested. A distance between such a line and another element's has that error too, and shifts between like compounds should be surer. On the molecules by which we chose the PAW files, r²SCAN's shifts differed on average from those of all-electron PySCF, whose whole core relaxes, by 0.18 eV for Si (7%; 6 molecules; 0.11 eV in the final-state part alone), 0.09 eV for Cl (3%; 7 molecules; 0.03 eV in the final-state part alone), 0.05 eV for Zr (2%; 4 molecules; 0.05 eV in the final-state part alone) and 0.03 eV for O (2%; 8 molecules; 0.05 eV in the final-state part alone). In tests on a few insulators and semiconductors, a line moved by 0.03 eV on average and 0.16 at most with the holes twice as far apart, at the same coverage (21 holes, in PBEsol); by 0.03 eV on average and 0.10 at most with a thicker slab (9 holes, in PBEsol); by 0.01 eV on average and 0.08 at most with a finer k-mesh (15 holes, in PBEsol); by 0.03 eV on average and 0.13 at most with a cutoff of 600 eV and exact projectors (9 holes, in r²SCAN). Between our thin slabs of one compound, the distance of the substrate's own lines from each other varies by up to about 0.4 eV (0.7 in SrTiO₃). No shift of a surface species from a free molecule was checked against measurements, and such a one also has the error of the face's vacuum level. The lines are for this coverage, and include the field of the species in the other cells. In three PBEsol tests outside metals, a quarter of the coverage moved a line by 0.14 to 0.37 eV, or 14 to 27% of the species' change to the vacuum level. A line also depends on its structure: bonds 0.02 Å shorter moved one molecule's Hf 4f by 0.22 eV.", "not_calculated": "The lines of 2 further sorts of atom in or beside the species.", "substrate": {"about": "Its own lines are of a hole on one atom near the clean slab's middle, which is only 5 Å under its outermost atoms, moved by their initial-state shifts to the mean of that element's atoms there.", "binding_energy_eV": {"Zr 3d5/2": {"r²SCAN": 186.1, "HSE06": 186.12, "PBEsol": 185.78}, "O 1s": {"r²SCAN": 534.66, "HSE06": 534.63, "PBEsol": 534.83}}, "standard_deviation_of_those_atoms'_levels_in_r²SCAN_eV": {"Zr": 0.05, "O": 0.22}, "electronic_permittivity_in_the_slab's_middle_in_r²SCAN": 4.9, "change_of_the_vacuum_level_from_the_clean_face's_in_r²SCAN_eV": 0.64}, "lines": [{"line": "Si 2p3/2", "atom": "Si1", "which_is": "Si in SiH2, bonded to 2 H, and to 2 O of the surface", "atoms_like_it_with_itself": 1, "bond_lengths_ang": {"H": [1.45, 1.48], "surface O": [1.66, 1.73]}, "height_over_the_clean_face's_outermost_heavy_atom_ang": 0.9, "binding_energy_eV": {"r²SCAN": 106.33, "HSE06": 106.42, "PBEsol": 106.2}, "shifts": [{"from": "free SiH2Cl2's Si bonded to 2 H and 2 Cl", "eV": {"r²SCAN": -2.51, "HSE06": -2.47, "PBEsol": -2.54}, "initial-state_part_in_r²SCAN_eV": -1.26, "final-state_part_in_r²SCAN_eV": -1.25}], "in_r²SCAN": {"bader_charge_without_and_with_the_hole_e": [2.88, 2.42], "species'_gain_of_bader_electrons_with_the_hole": 0.45, "correction_for_the_hole's_images_already_included_eV": 2.52}}, {"line": "Cl 2p3/2", "atom": "Cl2", "which_is": "Cl, bonded to Zr of the surface", "atoms_like_it_with_itself": 2, "bond_lengths_ang": {"surface Zr": [2.52]}, "hydrogen_bonds": ["accepted from O, 2.36 Å from the H"], "height_over_the_clean_face's_outermost_heavy_atom_ang": 1.0, "binding_energy_eV": {"r²SCAN": 202.25, "HSE06": 202.24, "PBEsol": 202.35}, "shifts": [{"from": "free SiH2Cl2's Cl bonded to Si", "eV": {"r²SCAN": -4.21, "HSE06": -4.2, "PBEsol": -4.11}, "initial-state_part_in_r²SCAN_eV": -2.4, "final-state_part_in_r²SCAN_eV": -1.81}], "in_r²SCAN": {"bader_charge_without_and_with_the_hole_e": [-0.71, 0.03], "species'_gain_of_bader_electrons_with_the_hole": 0.23, "range_of_the_like_atoms'_initial-state_shifts_from_this_one_eV": [0.0, 0.28], "correction_for_the_hole's_images_already_included_eV": 2.49}}, {"line": "Zr 3d5/2", "atom": "Zr3", "which_is": "surface Zr bonded to 6 O, and to Cl of the species", "atoms_like_it_with_itself": 1, "bond_lengths_ang": {"O": [2.0, 2.08, 2.1, 2.11, 2.29, 2.57], "species Cl": [2.52]}, "height_over_the_clean_face's_outermost_heavy_atom_ang": -1.5, "binding_energy_eV": {"r²SCAN": 185.89, "HSE06": 185.91, "PBEsol": 185.58}, "shifts": [{"from": "the substrate's own line", "eV": {"r²SCAN": -0.21, "HSE06": -0.22, "PBEsol": -0.21}, "initial-state_part_in_r²SCAN_eV": -0.27, "final-state_part_in_r²SCAN_eV": 0.06}], "in_r²SCAN": {"bader_charge_without_and_with_the_hole_e": [2.63, 2.67], "correction_for_the_hole's_images_already_included_eV": 2.26}}, {"line": "Zr 3d5/2", "atom": "Zr4", "which_is": "surface Zr bonded to 6 O, and to Cl of the species", "atoms_like_it_with_itself": 1, "bond_lengths_ang": {"O": [2.06, 2.09, 2.1, 2.2, 2.2, 2.49], "species Cl": [2.6]}, "height_over_the_clean_face's_outermost_heavy_atom_ang": -1.2, "binding_energy_eV": {"r²SCAN": 186.29, "HSE06": 186.32, "PBEsol": 185.95}, "shifts": [{"from": "the substrate's own line", "eV": {"r²SCAN": 0.19, "HSE06": 0.2, "PBEsol": 0.17}, "initial-state_part_in_r²SCAN_eV": 0.13, "final-state_part_in_r²SCAN_eV": 0.06}], "in_r²SCAN": {"bader_charge_without_and_with_the_hole_e": [2.64, 2.67], "correction_for_the_hole's_images_already_included_eV": 2.29}}, {"line": "O 1s", "atom": "O5", "which_is": "surface O bonded to 3 Zr, and to Si of the species", "atoms_like_it_with_itself": 1, "bond_lengths_ang": {"Zr": [2.23, 2.49, 2.57], "species Si": [1.66]}, "height_over_the_clean_face's_outermost_heavy_atom_ang": -0.7, "binding_energy_eV": {"r²SCAN": 535.69, "HSE06": 535.69, "PBEsol": 535.75}, "shifts": [{"from": "the substrate's own line", "eV": {"r²SCAN": 1.02, "HSE06": 1.05, "PBEsol": 0.93}, "initial-state_part_in_r²SCAN_eV": 0.48, "final-state_part_in_r²SCAN_eV": 0.54}], "in_r²SCAN": {"bader_charge_without_and_with_the_hole_e": [-1.52, -0.91], "correction_for_the_hole's_images_already_included_eV": 2.37}}, {"line": "O 1s", "atom": "O6", "which_is": "surface O bonded to H and Zr, and to Si of the species", "atoms_like_it_with_itself": 1, "bond_lengths_ang": {"H": [0.96], "Zr": [2.33], "species Si": [1.73]}, "height_over_the_clean_face's_outermost_heavy_atom_ang": 0.5, "binding_energy_eV": {"r²SCAN": 537.59, "HSE06": 537.59, "PBEsol": 537.54}, "shifts": [{"from": "the substrate's own line", "eV": {"r²SCAN": 2.93, "HSE06": 2.96, "PBEsol": 2.71}, "initial-state_part_in_r²SCAN_eV": 1.45, "final-state_part_in_r²SCAN_eV": 1.48}], "in_r²SCAN": {"bader_charge_without_and_with_the_hole_e": [-1.43, -0.89], "correction_for_the_hole's_images_already_included_eV": 2.46}}, {"line": "Zr 3d5/2", "atom": "Zr7", "which_is": "surface Zr bonded to 8 O", "atoms_like_it_with_itself": 1, "bond_lengths_ang": {"O": "2.06 to 2.40"}, "height_over_the_clean_face's_outermost_heavy_atom_ang": -1.9, "binding_energy_eV": {"r²SCAN": 186.19, "HSE06": 186.2, "PBEsol": 185.86}, "shifts": [{"from": "the substrate's own line", "eV": {"r²SCAN": 0.08, "HSE06": 0.08, "PBEsol": 0.08}, "initial-state_part_in_r²SCAN_eV": 0.02, "final-state_part_in_r²SCAN_eV": 0.06}], "in_r²SCAN": {"bader_charge_without_and_with_the_hole_e": [2.66, 2.71], "correction_for_the_hole's_images_already_included_eV": 2.21}}], "agreement_of_the_functionals": {"shifts_whose_sign_they_agree_on": 6, "shifts_whose_sign_they_disagree_on": 0, "other_shifts_within_0.1_eV_of_zero_in_one_or_more": 1, "their_mean_span": "0.09 eV, or 5% of the shifts' mean size"}, "clean_face's_top_atoms'_binding_energies_in_r²SCAN_eV": ["O bonded to H and 2 Zr, 0.0 Å deep: 535.68", "O bonded to H and 2 Zr, 0.3 Å deep: 536.22", "Zr bonded to 7 O, 1.2 Å deep: 186.55", "O bonded to 3 Zr, 1.2 Å deep: 534.07", "Zr bonded to 6 O, 1.7 Å deep: 185.88", "O bonded to 4 Zr, 2.6 Å deep: 534.58", "Zr bonded to 7 O, 2.0 Å deep: 186.24", "O bonded to 3 Zr, 1.8 Å deep: 534.34", "O bonded to 3 Zr, 2.8 Å deep: 534.17"], "structure": {"about": "In Å, with z along the outward normal. The atoms with lines are numbered, and the rest of the species and the slab's nearest atoms follow.", "cell_ang": [[11.97, 0.0, 0.0], [-4.981, 11.115, 0.0], [0.0, 0.0, 23.0]], "atoms": ["Si1 0.00 0.00 0.00", "Cl2 -1.93 2.49 0.07", "Zr3 -2.03 1.93 -2.38", "Zr4 -2.28 -1.76 -2.07", "O5 -0.57 -0.03 -1.56", "O6 1.28 1.09 -0.40", "Zr7 -5.00 0.19 -2.80", "H 0.75 -1.24 0.31", "H -0.66 0.52 1.18", "Cl -2.41 -1.58 0.52", "H 2.14 0.83 -0.05", "O -2.43 3.88 -2.50", "O -1.12 -2.27 -3.69", "O -3.09 0.17 -2.01", "H -0.43 -2.82 -0.32", "O -6.47 -1.24 -3.14", "O -3.25 -3.62 -1.91", "O 0.01 2.35 -2.67", "O -2.02 1.42 -4.43", "O -6.20 1.10 -1.21", "O -3.92 -1.64 -3.53", "O -0.51 -2.80 -1.28", "O -4.78 0.36 -5.01", "O -4.17 2.23 -3.13", "Zr 1.25 0.61 -2.68", "H -4.46 -1.57 -0.38", "H -0.34 4.10 -0.62", "O -6.72 1.50 -3.80", "O -5.05 -1.55 -1.15", "O 3.20 0.20 -1.95", "H -6.32 0.42 -0.54", "O 1.54 -1.37 -3.25", "O -0.02 4.80 -1.22", "Zr -5.25 -3.08 -2.67"]}, "run_times": ["the ground state of a slab in VASP, in PBEsol and then r²SCAN and then HSE06, with its answer to a field (131 atoms): 2,920 s on 16 vCPUs (AMD EPYC).", "a core hole of a slab in VASP, in PBEsol and then r²SCAN and then HSE06, 7 runs (131 atoms): 1,566 to 2,789 s each on 16 vCPUs (AMD EPYC, Intel Xeon)."]}